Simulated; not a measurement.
{"material": "Ag₃Sn on ZnTe(001)", "family": "metallic compounds on III–V and II–VI semiconductors", "design": {"semiconductor": "ZnTe", "face": "(001)", "contact": "Ag3Sn"}, "name": "Ag₃Sn on ZnTe(001)", "semiconductor": "ZnTe", "semiconductor_face": "(001)", "contact": "Ag3Sn", "contact_structure": "relaxed from COD 9011118", "contact_space_group": "Pmmn", "spin": "none, so any magnetic order is left out", "terminating_element": null, "segregated_element": null, "method": "Periodic cells of alternating semiconductor and contact, each with two interfaces and its own orientation of the contact, which takes the strain. The learned potential PET-MAD chose each cell's endings and arrangement. Our DFT code then relaxed all but the semiconductor's middle in r²SCAN (PAW, 480 eV). A barrier joins r²SCAN's Fermi level to the bulk's HSE06 band edges through the electrostatic potential in that middle, with spin–orbit coupling in the valence edge. It and the interface energy are means of the cell's two interfaces. The interface energy is against the bulk semiconductor and the strained contact, whose strain energy is the learned potential's, at the chemical potentials given, which are in the middle of any range that is left free, and against the pure element for any added atoms. That with no reservoir has each cell at the potentials that favour it least, of those that the two crystals allow. A relaxation has settled once its forces are under 0.12 eV/Å and the next step promises under 0.03 eV, or once they are under 0.35 eV/Å and two steps have gained under 0.03 eV.", "check_against_measurements": {"summary": "This method failed its comparison with measurements on such contacts. Against 47 published barriers of cleanly laid contacts on III–V crystals, nearly all pure metals and two on an antimony-covered face, it was 0.30 eV off (root mean square), and 0.19 eV too low on average. The difference between two contacts on one crystal was 0.22 eV off, which is worse than the 0.17 eV of predicting none, though the difference between two semiconductors under one metal did beat that. These compounds, the ordered alloys and interface energies are unchecked. So these values are this method's, and aren't known to be a real contact's.", "properties": {}}, "notes": ["every interface is clean and at 0 K; the search lets the outer 3 to 4 Å of each crystal mix, which for a reactive metal can take up most or all of the contact, as that may be only 11 Å thick", "the search is short and can miss the lowest arrangement, and the barriers have no image lowering or band bending", "the k-mesh is shifted to leave out the zone's centre, so states at a band's very edge aren't sampled; a negative barrier means that the Fermi level lies in the band, and its size is rough", "VASP supplied the band edges' small steps from the k-mesh to the true extrema, and the spin–orbit shift", "the comparison with measurements above has no II–VI crystal; in a separate one, electron barriers on ZnS, ZnTe and CdTe were nearly 0.4 eV too low"], "caution": "Some of these results are doubtful; see the notes after them.", "electron_barrier_eV": 1.28, "hole_barrier_eV": 0.68, "hse06_band_gap_eV": 1.96, "interface_energy_J_per_m2": 0.59, "interface_energy_with_no_reservoir_J_per_m2": 0.84, "values_are": "means over the cells", "cells_without_a_result": 0, "barrier_standard_error_eV": 0.1, "barrier_standard_error_is": "from the 0.14 eV by which such a contact's cells usually scatter", "chemical_potentials_against_the_elements_eV": {"Zn": -0.57, "Te": -0.57, "Ag": -0.01, "Sn": -0.03}, "cells": [{"contact_face": "(001)", "contact_strains_percent": [3.2, -6.0], "area_angstrom2": 112.2, "formula": "Ag54Sn22Te54Zn48", "electron_barrier_eV": 1.28, "hole_barrier_eV": 0.68, "interface_energy_J_per_m2": 0.59, "k_mesh": [4, 2, 1], "largest_force_eV_per_angstrom": 0.042, "relaxation_settled": true, "thickest_mixed_layer_angstrom": 0.0, "contact_atoms": 76, "contact_atoms_over_3.6_angstrom_from_the_semiconductors": 63, "structure_from_the_learned_potential": {"lattice_angstrom": [[4.324, 8.647, 0.0], [-8.647, 8.647, 0.0], [1.424, 1.512, 40.637]], "species": ["Ag", "Ag", "Ag", "Ag", "Ag", "Ag", "Ag", "Ag", "Ag", "Ag", "Sn", "Sn", "Ag", "Sn", "Sn", "Sn", "Ag", "Ag", "Ag", "Sn", "Ag", "Sn", "Te", "Te", "Te", "Te", "Te", "Te", "Zn", "Zn", "Zn", "Zn", "Zn", "Zn", "Te", "Te", "Te", "Te", "Te", "Te", "Zn", "Zn", "Zn", "Zn", "Zn", "Zn", "Te", "Te", "Te", "Te", "Te", "Te", "Zn", "Zn", "Zn", "Zn", "Zn", "Zn", "Te", "Te", "Te", "Te", "Te", "Te", "Zn", "Zn", "Zn", "Zn", "Zn", "Zn", "Te", "Te", "Te", "Te", "Te", "Te", "Zn", "Zn", "Zn", "Zn", "Zn", "Zn", "Te", "Te", "Te", "Te", "Te", "Te", "Zn", "Zn", "Zn", "Zn", "Zn", "Zn", "Te", "Te", "Te", "Te", "Te", "Te", "Zn", "Zn", "Zn", "Zn", "Zn", "Zn", "Te", "Te", "Te", "Te", "Te", "Te", "Zn", "Zn", "Zn", "Zn", "Zn", "Zn", "Te", "Te", "Te", "Te", "Te", "Te", "Ag", "Sn", "Sn", "Sn", "Ag", "Ag", "Sn", "Sn", "Sn", "Ag", "Sn", "Ag", "Ag", "Ag", "Ag", "Ag", "Ag", "Ag", "Ag", "Ag", "Ag", "Ag", "Ag", "Ag", "Ag", "Ag", "Ag", "Ag", "Ag", "Ag", "Ag", "Ag", "Ag", "Ag", "Sn", "Sn", "Sn", "Sn", "Sn", "Sn", "Sn", "Sn", "Ag", "Ag", "Ag", "Ag", "Ag", "Ag", "Ag", "Ag", "Ag", "Ag", "Ag", "Ag"], "cartesian_positions_angstrom": [[-5.74, 6.176, -17.766], [-3.781, 10.481, -17.632], [-6.485, 11.512, -17.638], [-0.398, 4.039, -17.537], [-1.057, 9.479, -17.542], [1.665, 8.358, -17.463], [-3.116, 5.132, -17.494], [-4.267, 15.781, -17.457], [-6.29, 8.812, -16.858], [-0.668, 6.75, -16.725], [-0.348, 1.334, -16.702], [-1.557, 12.188, -16.679], [1.231, 11.024, -16.58], [1.965, 5.655, -16.571], [-3.302, 7.841, -16.602], [-4.536, 12.374, -15.612], [-2.698, 14.517, -15.322], [0.166, 8.786, -14.985], [-3.995, 4.45, -14.788], [-1.097, 4.334, -14.767], [-7.986, 8.471, -14.574], [-5.05, 8.532, -14.37], [-0.051, 6.613, -13.127], [0.074, 10.809, -13.09], [0.003, 2.122, -13.073], [-4.282, 14.951, -12.951], [-4.31, 10.922, -12.957], [-4.351, 6.327, -12.766], [2.111, 6.48, -11.56], [2.165, 10.766, -11.506], [-2.019, 10.807, -11.504], [-6.54, 10.905, -11.462], [-2.062, 6.544, -11.416], [-2.27, 15.084, -11.309], [-2.133, 4.312, -9.973], [2.166, 8.619, -9.971], [-6.488, 8.7, -9.953], [2.144, 4.375, -9.933], [-2.152, 8.689, -9.924], [-2.156, 12.9, -9.875], [4.319, 8.652, -8.418], [0.026, 8.654, -8.406], [-4.333, 8.662, -8.403], [-4.279, 4.315, -8.403], [-0.012, 4.326, -8.395], [-4.34, 12.965, -8.387], [-0.004, 2.159, -6.885], [-0.0, 6.492, -6.884], [0.012, 10.806, -6.877], [-4.322, 6.489, -6.895], [-4.331, 10.809, -6.871], [-4.322, 15.139, -6.888], [-6.486, 6.486, -5.35], [-6.486, 10.809, -5.35], [2.162, 6.486, -5.35], [-2.162, 2.162, -5.35], [-2.162, 6.486, -5.35], [-2.162, 10.809, -5.35], [-6.486, 8.647, -3.822], [-6.486, 12.971, -3.822], [2.162, 8.647, -3.822], [-2.162, 4.324, -3.822], [-2.162, 8.647, -3.822], [-2.162, 12.971, -3.822], [-4.324, 4.324, -2.293], [-4.324, 8.647, -2.293], [-4.324, 12.971, -2.293], [4.324, 8.647, -2.293], [0.0, 4.324, -2.293], [0.0, 8.647, -2.293], [-4.324, 6.486, -0.764], [-4.324, 10.809, -0.764], [-4.324, 15.133, -0.764], [0.0, 2.162, -0.764], [0.0, 6.486, -0.764], [0.0, 10.809, -0.764], [-2.162, 2.162, 0.764], [-2.162, 6.486, 0.764], [-2.162, 10.809, 0.764], [-6.486, 6.486, 0.764], [-6.486, 10.809, 0.764], [2.162, 6.486, 0.764], [-2.162, 4.324, 2.293], [-2.162, 8.647, 2.293], [-2.162, 12.971, 2.293], [-6.486, 8.647, 2.293], [-6.486, 12.971, 2.293], [2.162, 8.647, 2.293], [4.324, 8.647, 3.822], [0.0, 4.324, 3.822], [0.0, 8.647, 3.822], [0.0, 12.971, 3.822], [-4.324, 8.647, 3.822], [-4.324, 12.971, 3.822], [0.0, 2.162, 5.35], [0.0, 6.486, 5.35], [0.0, 10.809, 5.35], [-4.324, 6.486, 5.35], [-4.324, 10.809, 5.35], [-4.324, 15.133, 5.35], [-6.494, 6.489, 6.873], [-6.483, 10.792, 6.858], [2.169, 6.477, 6.87], [2.166, 10.86, 6.868], [-2.164, 6.494, 6.896], [-2.168, 10.777, 6.876], [2.201, 8.675, 8.355], [-2.214, 12.955, 8.375], [-6.419, 12.941, 8.384], [-6.5, 8.653, 8.403], [-2.22, 8.649, 8.458], [-2.165, 4.337, 8.459], [0.04, 8.699, 9.823], [0.09, 4.272, 9.887], [-4.418, 4.416, 9.912], [-4.334, 17.295, 9.936], [-4.308, 12.857, 10.004], [-4.411, 8.61, 10.031], [0.188, 6.534, 11.302], [-0.161, 10.833, 11.397], [-4.167, 15.098, 11.422], [0.017, 2.175, 11.508], [-4.495, 6.452, 11.562], [-4.454, 10.736, 11.626], [-2.073, 6.425, 12.824], [-2.269, 3.438, 12.868], [2.336, 7.018, 13.254], [-2.253, 9.541, 13.284], [-6.653, 10.781, 13.474], [-2.286, 14.688, 13.472], [-3.738, 12.556, 14.859], [-5.813, 8.35, 15.0], [-0.486, 6.001, 15.132], [2.2, 4.861, 15.066], [1.69, 10.273, 15.105], [-1.026, 11.469, 15.148], [0.108, 0.651, 15.15], [-3.196, 7.199, 15.248], [-3.863, 15.229, 15.984], [-0.168, 3.335, 15.988], [-0.618, 8.728, 16.025], [-2.872, 4.432, 16.052], [-5.515, 5.558, 16.028], [-3.406, 9.935, 16.049], [2.059, 7.606, 16.103], [-6.092, 10.948, 16.182], [-7.212, 8.761, 17.728], [-5.015, 13.151, 17.669], [-1.776, 6.639, 17.744], [0.366, 10.957, 17.72], [-4.528, 7.763, 17.717], [-2.355, 12.09, 17.676], [0.912, 5.51, 17.762], [-1.267, 1.23, 17.724], [-2.592, 14.746, 18.662], [-4.746, 10.44, 18.696], [-1.52, 3.941, 18.666], [0.659, 8.237, 18.683], [3.385, 7.174, 18.704], [1.153, 2.814, 18.708], [-4.23, 5.025, 18.654], [-2.031, 9.377, 18.644], [-5.859, 8.233, 20.418], [-3.672, 12.605, 20.367], [-0.428, 6.093, 20.462], [1.732, 10.441, 20.42], [0.092, 0.671, 20.566], [2.256, 4.998, 20.424], [-3.101, 7.198, 20.323], [-0.953, 11.508, 20.422], [-5.601, 5.547, 21.351], [-3.376, 9.899, 21.341], [-0.228, 3.402, 21.39], [2.013, 7.713, 21.34], [-3.974, 15.249, 21.466], [-6.174, 10.925, 21.306], [-2.894, 4.542, 21.411], [-0.707, 8.807, 21.348]]}, "structure_relaxed_in_r2scan": {"lattice_angstrom": [[4.324, 8.647, 0.0], [-8.647, 8.647, 0.0], [1.446, 1.435, 40.626]], "species": ["Ag", "Ag", "Ag", "Ag", "Ag", "Ag", "Ag", "Ag", "Ag", "Ag", "Sn", "Sn", "Ag", "Sn", "Sn", "Sn", "Ag", "Ag", "Ag", "Sn", "Ag", "Sn", "Te", "Te", "Te", "Te", "Te", "Te", "Zn", "Zn", "Zn", "Zn", "Zn", "Zn", "Te", "Te", "Te", "Te", "Te", "Te", "Zn", "Zn", "Zn", "Zn", "Zn", "Zn", "Te", "Te", "Te", "Te", "Te", "Te", "Zn", "Zn", "Zn", "Zn", "Zn", "Zn", "Te", "Te", "Te", "Te", "Te", "Te", "Zn", "Zn", "Zn", "Zn", "Zn", "Zn", "Te", "Te", "Te", "Te", "Te", "Te", "Zn", "Zn", "Zn", "Zn", "Zn", "Zn", "Te", "Te", "Te", "Te", "Te", "Te", "Zn", "Zn", "Zn", "Zn", "Zn", "Zn", "Te", "Te", "Te", "Te", "Te", "Te", "Zn", "Zn", "Zn", "Zn", "Zn", "Zn", "Te", "Te", "Te", "Te", "Te", "Te", "Zn", "Zn", "Zn", "Zn", "Zn", "Zn", "Te", "Te", "Te", "Te", "Te", "Te", "Ag", "Sn", "Sn", "Sn", "Ag", "Ag", "Sn", "Sn", "Sn", "Ag", "Sn", "Ag", "Ag", "Ag", "Ag", "Ag", "Ag", "Ag", "Ag", "Ag", "Ag", "Ag", "Ag", "Ag", "Ag", "Ag", "Ag", "Ag", "Ag", "Ag", "Ag", "Ag", "Ag", "Ag", "Sn", "Sn", "Sn", "Sn", "Sn", "Sn", "Sn", "Sn", "Ag", "Ag", "Ag", "Ag", "Ag", "Ag", "Ag", "Ag", "Ag", "Ag", "Ag", "Ag"], "cartesian_positions_angstrom": [[-5.717, 6.194, -17.738], [-3.735, 10.497, -17.622], [-6.464, 11.532, -17.625], [-0.377, 4.049, -17.549], [-1.053, 9.485, -17.537], [1.671, 8.364, -17.466], [-3.114, 5.139, -17.491], [-4.284, 15.827, -17.455], [-6.296, 8.834, -16.855], [-0.714, 6.767, -16.756], [-0.318, 1.331, -16.706], [-1.55, 12.182, -16.652], [1.241, 11.028, -16.612], [1.946, 5.672, -16.578], [-3.353, 7.842, -16.617], [-4.541, 12.366, -15.592], [-2.721, 14.515, -15.341], [0.154, 8.759, -14.993], [-3.96, 4.456, -14.783], [-1.064, 4.299, -14.795], [-7.963, 8.473, -14.549], [-5.036, 8.528, -14.363], [-0.05, 6.56, -13.143], [0.056, 10.799, -13.108], [0.003, 2.122, -13.061], [-4.273, 14.937, -12.956], [-4.301, 10.905, -12.946], [-4.355, 6.329, -12.752], [2.12, 6.475, -11.567], [2.146, 10.763, -11.524], [-2.002, 10.808, -11.498], [-6.525, 10.896, -11.46], [-2.055, 6.538, -11.427], [-2.269, 15.076, -11.309], [-2.134, 4.305, -9.973], [2.161, 8.618, -9.977], [-6.499, 8.691, -9.944], [2.146, 4.372, -9.929], [-2.148, 8.68, -9.919], [-2.151, 12.9, -9.86], [4.313, 8.649, -8.423], [0.027, 8.65, -8.411], [-4.336, 8.659, -8.414], [-4.274, 4.315, -8.404], [-0.015, 4.321, -8.401], [-4.339, 12.958, -8.39], [-0.006, 2.158, -6.878], [-0.002, 6.489, -6.877], [0.013, 10.803, -6.872], [-4.321, 6.489, -6.89], [-4.332, 10.804, -6.865], [-4.322, 15.134, -6.883], [-6.486, 6.486, -5.35], [-6.486, 10.809, -5.35], [2.162, 6.486, -5.35], [-2.162, 2.162, -5.35], [-2.162, 6.486, -5.35], [-2.162, 10.809, -5.35], [-6.486, 8.647, -3.822], [-6.486, 12.971, -3.822], [2.162, 8.647, -3.822], [-2.162, 4.324, -3.822], [-2.162, 8.647, -3.822], [-2.162, 12.971, -3.822], [-4.324, 4.324, -2.293], [-4.324, 8.647, -2.293], [-4.324, 12.971, -2.293], [4.324, 8.647, -2.293], [0.0, 4.324, -2.293], [0.0, 8.647, -2.293], [-4.324, 6.486, -0.764], [-4.324, 10.809, -0.764], [-4.324, 15.133, -0.764], [0.0, 2.162, -0.764], [0.0, 6.486, -0.764], [0.0, 10.809, -0.764], [-2.162, 2.162, 0.764], [-2.162, 6.486, 0.764], [-2.162, 10.809, 0.764], [-6.486, 6.486, 0.764], [-6.486, 10.809, 0.764], [2.162, 6.486, 0.764], [-2.162, 4.324, 2.293], [-2.162, 8.647, 2.293], [-2.162, 12.971, 2.293], [-6.486, 8.647, 2.293], [-6.486, 12.971, 2.293], [2.162, 8.647, 2.293], [4.324, 8.647, 3.822], [0.0, 4.324, 3.822], [0.0, 8.647, 3.822], [0.0, 12.971, 3.822], [-4.324, 8.647, 3.822], [-4.324, 12.971, 3.822], [0.0, 2.162, 5.35], [0.0, 6.486, 5.35], [0.0, 10.809, 5.35], [-4.324, 6.486, 5.35], [-4.324, 10.809, 5.35], [-4.324, 15.133, 5.35], [-6.495, 6.496, 6.874], [-6.482, 10.798, 6.864], [2.169, 6.48, 6.875], [2.167, 10.865, 6.876], [-2.164, 6.494, 6.902], [-2.167, 10.774, 6.884], [2.196, 8.677, 8.354], [-2.208, 12.964, 8.365], [-6.42, 12.947, 8.391], [-6.496, 8.657, 8.401], [-2.219, 8.643, 8.456], [-2.159, 4.345, 8.465], [0.04, 8.712, 9.831], [0.098, 4.264, 9.909], [-4.419, 4.44, 9.903], [-4.334, 17.304, 9.93], [-4.296, 12.861, 10.003], [-4.408, 8.61, 10.032], [0.192, 6.548, 11.328], [-0.192, 10.846, 11.389], [-4.172, 15.11, 11.417], [0.023, 2.172, 11.511], [-4.508, 6.461, 11.562], [-4.441, 10.737, 11.618], [-2.09, 6.384, 12.832], [-2.278, 3.417, 12.839], [2.35, 7.006, 13.25], [-2.252, 9.548, 13.28], [-6.645, 10.782, 13.486], [-2.32, 14.75, 13.51], [-3.745, 12.582, 14.85], [-5.807, 8.363, 15.027], [-0.496, 5.999, 15.15], [2.19, 4.842, 15.052], [1.716, 10.305, 15.112], [-1.019, 11.469, 15.196], [0.137, 0.683, 15.228], [-3.169, 7.235, 15.26], [-3.828, 15.25, 16.025], [-0.181, 3.354, 16.008], [-0.607, 8.728, 16.001], [-2.873, 4.443, 16.043], [-5.52, 5.562, 16.028], [-3.406, 9.974, 16.053], [2.041, 7.623, 16.055], [-6.101, 10.939, 16.199], [-7.198, 8.774, 17.802], [-4.995, 13.143, 17.654], [-1.773, 6.64, 17.766], [0.372, 10.952, 17.729], [-4.533, 7.77, 17.706], [-2.347, 12.104, 17.704], [0.925, 5.509, 17.746], [-1.27, 1.244, 17.729], [-2.592, 14.747, 18.718], [-4.747, 10.444, 18.713], [-1.524, 3.949, 18.663], [0.661, 8.221, 18.672], [3.372, 7.18, 18.598], [1.148, 2.835, 18.69], [-4.235, 5.038, 18.611], [-2.023, 9.373, 18.585], [-5.816, 8.224, 20.492], [-3.638, 12.578, 20.419], [-0.407, 6.066, 20.506], [1.746, 10.416, 20.415], [0.12, 0.659, 20.552], [2.301, 5.014, 20.399], [-3.078, 7.182, 20.334], [-0.932, 11.498, 20.417], [-5.611, 5.532, 21.373], [-3.364, 9.872, 21.353], [-0.24, 3.384, 21.426], [2.028, 7.701, 21.336], [-3.984, 15.226, 21.442], [-6.179, 10.943, 21.289], [-2.908, 4.515, 21.406], [-0.694, 8.799, 21.326]]}}, {"contact_face": "(001)", "contact_strains_percent": [1.5, -4.3], "area_angstrom2": 112.2, "formula": "Ag55Sn21Te48Zn42", "electron_barrier_eV": 1.27, "hole_barrier_eV": 0.69, "interface_energy_J_per_m2": 0.6, "rough_electron_barriers_at_the_semiconductors_upper_and_lower_faces_from_the_field_in_its_middle_eV": [1.34, 1.2], "k_mesh": [4, 2, 1], "largest_force_eV_per_angstrom": 0.041, "relaxation_settled": true, "thickest_mixed_layer_angstrom": 0.0, "contact_atoms": 76, "contact_atoms_over_3.6_angstrom_from_the_semiconductors": 63, "structure_from_the_learned_potential": {"lattice_angstrom": [[4.324, 4.324, 0.0], [-12.971, 12.971, 0.0], [6.343, -6.324, 37.604]], "species": ["Ag", "Ag", "Ag", "Ag", "Ag", "Ag", "Ag", "Ag", "Ag", "Ag", "Ag", "Ag", "Sn", "Sn", "Sn", "Sn", "Sn", "Ag", "Sn", "Ag", "Ag", "Sn", "Te", "Te", "Te", "Te", "Te", "Te", "Zn", "Zn", "Zn", "Zn", "Zn", "Zn", "Te", "Te", "Te", "Te", "Te", "Te", "Zn", "Zn", "Zn", "Zn", "Zn", "Zn", "Te", "Te", "Te", "Te", "Te", "Te", "Zn", "Zn", "Zn", "Zn", "Zn", "Zn", "Te", "Te", "Te", "Te", "Te", "Te", "Zn", "Zn", "Zn", "Zn", "Zn", "Zn", "Te", "Te", "Te", "Te", "Te", "Te", "Zn", "Zn", "Zn", "Zn", "Zn", "Zn", "Te", "Te", "Te", "Te", "Te", "Te", "Zn", "Zn", "Zn", "Zn", "Zn", "Zn", "Te", "Te", "Te", "Te", "Te", "Te", "Zn", "Zn", "Zn", "Zn", "Zn", "Zn", "Te", "Te", "Te", "Te", "Te", "Te", "Sn", "Sn", "Ag", "Ag", "Ag", "Ag", "Sn", "Sn", "Sn", "Sn", "Ag", "Ag", "Ag", "Ag", "Ag", "Ag", "Ag", "Ag", "Ag", "Ag", "Ag", "Ag", "Ag", "Ag", "Ag", "Ag", "Ag", "Ag", "Ag", "Ag", "Ag", "Ag", "Ag", "Ag", "Sn", "Sn", "Sn", "Sn", "Sn", "Sn", "Sn", "Sn", "Ag", "Ag", "Ag", "Ag", "Ag", "Ag", "Ag", "Ag", "Ag", "Ag", "Ag", "Ag"], "cartesian_positions_angstrom": [[1.348, 7.147, -14.616], [-10.716, 14.533, -14.559], [-1.84, 10.345, -14.652], [-5.152, 13.554, -14.574], [-4.1, 8.115, -14.605], [-8.418, 16.827, -14.432], [-0.891, 4.881, -14.441], [-7.297, 11.332, -14.42], [-4.524, 10.824, -13.989], [-1.353, 7.716, -13.923], [-7.896, 14.008, -13.84], [1.805, 4.268, -13.774], [-9.985, 11.899, -13.7], [-6.801, 8.635, -13.733], [-3.569, 5.492, -13.594], [-0.359, 2.194, -13.363], [-9.926, 15.242, -11.857], [-2.638, 10.779, -11.829], [1.318, 6.448, -11.719], [-1.59, 6.25, -11.65], [-7.092, 15.272, -11.526], [-5.721, 10.829, -11.54], [-2.152, 8.602, -10.142], [-10.808, 13.105, -9.958], [-6.471, 8.544, -9.929], [-6.505, 13.077, -9.911], [-2.179, 4.254, -9.892], [2.155, 4.312, -9.857], [-0.115, 8.694, -8.475], [-4.208, 8.584, -8.478], [-8.675, 12.954, -8.4], [-12.932, 13.053, -8.383], [-8.64, 8.676, -8.382], [-0.044, 4.265, -8.347], [-8.652, 10.824, -6.869], [-8.638, 15.161, -6.91], [-4.324, 6.477, -6.885], [-4.318, 10.78, -6.922], [0.002, 2.161, -6.818], [-0.01, 6.497, -6.919], [-2.162, 10.809, -5.35], [-6.486, 10.809, -5.35], [2.162, 6.486, -5.35], [-2.162, 6.486, -5.35], [-6.486, 15.133, -5.35], [2.162, 2.162, -5.35], [-6.486, 8.647, -3.822], [-6.486, 12.971, -3.822], [-2.162, 4.324, -3.822], [-2.162, 8.647, -3.822], [-10.809, 12.971, -3.822], [2.162, 4.324, -3.822], [0.0, 8.647, -2.293], [-4.324, 8.647, -2.293], [4.324, 4.324, -2.293], [0.0, 4.324, -2.293], [-4.324, 12.971, -2.293], [-8.647, 12.971, -2.293], [-4.324, 6.486, -0.764], [-4.324, 10.809, -0.764], [0.0, 2.162, -0.764], [0.0, 6.486, -0.764], [-8.647, 10.809, -0.764], [-8.647, 15.133, -0.764], [2.162, 6.486, 0.764], [-2.162, 6.486, 0.764], [-6.486, 15.133, 0.764], [2.162, 2.162, 0.764], [-2.162, 10.809, 0.764], [-6.486, 10.809, 0.764], [-2.162, 4.324, 2.293], [-2.162, 8.647, 2.293], [-10.809, 12.971, 2.293], [2.162, 4.324, 2.293], [-6.486, 8.647, 2.293], [-6.486, 12.971, 2.293], [4.324, 4.324, 3.822], [0.0, 4.324, 3.822], [-4.324, 12.971, 3.822], [-8.647, 12.971, 3.822], [0.0, 8.647, 3.822], [-4.324, 8.647, 3.822], [0.0, 2.162, 5.35], [0.0, 6.486, 5.35], [-8.647, 10.809, 5.35], [-8.647, 15.133, 5.35], [-4.324, 6.486, 5.35], [-4.324, 10.809, 5.35], [-6.488, 15.167, 6.858], [2.161, 2.151, 6.875], [-2.162, 10.819, 6.881], [-6.481, 10.761, 6.857], [2.161, 6.5, 6.881], [-2.163, 6.469, 6.878], [-6.489, 12.96, 8.31], [-2.13, 8.639, 8.401], [2.128, 4.322, 8.402], [-2.185, 4.324, 8.448], [-10.792, 12.976, 8.435], [-6.494, 8.638, 8.448], [-4.268, 8.601, 9.911], [4.281, 4.319, 9.893], [-4.416, 13.04, 9.903], [-8.56, 12.886, 9.91], [-0.011, 4.404, 9.963], [-0.023, 8.601, 10.007], [-4.505, 10.816, 11.368], [-8.368, 15.105, 11.384], [-0.062, 2.167, 11.435], [-4.303, 6.489, 11.514], [-8.691, 10.797, 11.513], [-0.029, 6.477, 11.578], [-10.662, 14.347, 12.852], [-6.669, 7.357, 13.002], [-6.527, 10.252, 13.225], [2.234, 6.316, 13.287], [-2.241, 6.518, 13.382], [-10.672, 11.571, 13.369], [-3.073, 9.36, 14.931], [-6.398, 12.618, 14.926], [0.064, 6.155, 15.081], [-9.717, 15.99, 15.078], [-8.633, 10.408, 15.112], [-2.095, 4.087, 15.243], [-11.898, 13.561, 15.256], [-5.174, 7.245, 15.369], [-9.12, 13.114, 15.845], [0.577, 3.443, 15.95], [2.764, 5.661, 15.999], [-5.757, 9.964, 15.955], [-0.458, 8.826, 16.019], [-3.702, 12.071, 15.955], [-7.077, 15.178, 16.0], [-2.558, 6.755, 16.144], [-8.606, 16.903, 17.789], [1.131, 7.217, 17.806], [-2.128, 10.435, 17.705], [-5.349, 13.65, 17.695], [-10.703, 14.786, 17.622], [-0.971, 5.093, 17.838], [-4.201, 8.382, 17.835], [-7.453, 11.552, 17.627], [-8.041, 14.181, 18.608], [1.7, 4.507, 18.594], [-1.536, 7.795, 18.724], [-4.79, 11.033, 18.658], [-10.183, 12.054, 18.496], [-0.457, 2.363, 18.557], [-3.712, 5.624, 18.606], [-6.937, 8.845, 18.572], [-9.63, 15.844, 20.416], [0.072, 6.134, 20.511], [-3.208, 9.412, 20.525], [-6.395, 12.609, 20.473], [-11.759, 13.714, 20.326], [-2.093, 3.994, 20.45], [-5.361, 7.216, 20.417], [-8.553, 10.463, 20.328], [-9.107, 13.115, 21.281], [0.601, 3.405, 21.231], [-2.658, 6.651, 21.294], [-5.953, 9.894, 21.34], [-6.883, 15.371, 21.193], [2.835, 5.62, 21.166], [-0.476, 8.878, 21.314], [-3.671, 12.124, 21.399]]}, "structure_relaxed_in_r2scan": {"lattice_angstrom": [[4.324, 4.324, 0.0], [-12.971, 12.971, 0.0], [6.36, -6.306, 37.555]], "species": ["Ag", "Ag", "Ag", "Ag", "Ag", "Ag", "Ag", "Ag", "Ag", "Ag", "Ag", "Ag", "Sn", "Sn", "Sn", "Sn", "Sn", "Ag", "Sn", "Ag", "Ag", "Sn", "Te", "Te", "Te", "Te", "Te", "Te", "Zn", "Zn", "Zn", "Zn", "Zn", "Zn", "Te", "Te", "Te", "Te", "Te", "Te", "Zn", "Zn", "Zn", "Zn", "Zn", "Zn", "Te", "Te", "Te", "Te", "Te", "Te", "Zn", "Zn", "Zn", "Zn", "Zn", "Zn", "Te", "Te", "Te", "Te", "Te", "Te", "Zn", "Zn", "Zn", "Zn", "Zn", "Zn", "Te", "Te", "Te", "Te", "Te", "Te", "Zn", "Zn", "Zn", "Zn", "Zn", "Zn", "Te", "Te", "Te", "Te", "Te", "Te", "Zn", "Zn", "Zn", "Zn", "Zn", "Zn", "Te", "Te", "Te", "Te", "Te", "Te", "Zn", "Zn", "Zn", "Zn", "Zn", "Zn", "Te", "Te", "Te", "Te", "Te", "Te", "Sn", "Sn", "Ag", "Ag", "Ag", "Ag", "Sn", "Sn", "Sn", "Sn", "Ag", "Ag", "Ag", "Ag", "Ag", "Ag", "Ag", "Ag", "Ag", "Ag", "Ag", "Ag", "Ag", "Ag", "Ag", "Ag", "Ag", "Ag", "Ag", "Ag", "Ag", "Ag", "Ag", "Ag", "Sn", "Sn", "Sn", "Sn", "Sn", "Sn", "Sn", "Sn", "Ag", "Ag", "Ag", "Ag", "Ag", "Ag", "Ag", "Ag", "Ag", "Ag", "Ag", "Ag"], "cartesian_positions_angstrom": [[1.358, 7.164, -14.616], [-10.728, 14.519, -14.552], [-1.843, 10.335, -14.642], [-5.146, 13.562, -14.582], [-4.128, 8.101, -14.635], [-8.407, 16.844, -14.46], [-0.907, 4.849, -14.438], [-7.304, 11.326, -14.41], [-4.532, 10.826, -13.98], [-1.354, 7.691, -13.937], [-7.92, 14.011, -13.808], [1.821, 4.264, -13.822], [-9.987, 11.873, -13.678], [-6.821, 8.624, -13.76], [-3.57, 5.51, -13.534], [-0.384, 2.174, -13.336], [-9.927, 15.249, -11.857], [-2.65, 10.751, -11.834], [1.358, 6.435, -11.66], [-1.519, 6.241, -11.634], [-7.112, 15.27, -11.492], [-5.689, 10.854, -11.507], [-2.16, 8.582, -10.137], [-10.801, 13.123, -9.956], [-6.468, 8.552, -9.962], [-6.498, 13.083, -9.89], [-2.2, 4.254, -9.872], [2.154, 4.29, -9.836], [-0.138, 8.695, -8.474], [-4.223, 8.583, -8.489], [-8.68, 12.954, -8.398], [-12.926, 13.054, -8.384], [-8.624, 8.678, -8.388], [-0.05, 4.263, -8.341], [-8.65, 10.823, -6.863], [-8.635, 15.16, -6.902], [-4.325, 6.478, -6.883], [-4.314, 10.782, -6.924], [0.0, 2.158, -6.81], [-0.016, 6.497, -6.913], [-2.162, 10.809, -5.35], [-6.486, 10.809, -5.35], [2.162, 6.486, -5.35], [-2.162, 6.486, -5.35], [-6.486, 15.133, -5.35], [2.162, 2.162, -5.35], [-6.486, 8.647, -3.822], [-6.486, 12.971, -3.822], [-2.162, 4.324, -3.822], [-2.162, 8.647, -3.822], [-10.809, 12.971, -3.822], [2.162, 4.324, -3.822], [0.0, 8.647, -2.293], [-4.324, 8.647, -2.293], [4.324, 4.324, -2.293], [0.0, 4.324, -2.293], [-4.324, 12.971, -2.293], [-8.647, 12.971, -2.293], [-4.324, 6.486, -0.764], [-4.324, 10.809, -0.764], [0.0, 2.162, -0.764], [0.0, 6.486, -0.764], [-8.647, 10.809, -0.764], [-8.647, 15.133, -0.764], [2.162, 6.486, 0.764], [-2.162, 6.486, 0.764], [-6.486, 15.133, 0.764], [2.162, 2.162, 0.764], [-2.162, 10.809, 0.764], [-6.486, 10.809, 0.764], [-2.162, 4.324, 2.293], [-2.162, 8.647, 2.293], [-10.809, 12.971, 2.293], [2.162, 4.324, 2.293], [-6.486, 8.647, 2.293], [-6.486, 12.971, 2.293], [4.324, 4.324, 3.822], [0.0, 4.324, 3.822], [-4.324, 12.971, 3.822], [-8.647, 12.971, 3.822], [0.0, 8.647, 3.822], [-4.324, 8.647, 3.822], [0.0, 2.162, 5.35], [0.0, 6.486, 5.35], [-8.647, 10.809, 5.35], [-8.647, 15.133, 5.35], [-4.324, 6.486, 5.35], [-4.324, 10.809, 5.35], [-6.491, 15.17, 6.867], [2.163, 2.154, 6.883], [-2.166, 10.819, 6.889], [-6.478, 10.76, 6.866], [2.16, 6.503, 6.889], [-2.161, 6.467, 6.885], [-6.487, 12.962, 8.303], [-2.131, 8.636, 8.403], [2.129, 4.329, 8.402], [-2.182, 4.326, 8.453], [-10.792, 12.98, 8.429], [-6.494, 8.636, 8.446], [-4.265, 8.579, 9.924], [4.28, 4.334, 9.906], [-4.42, 13.061, 9.907], [-8.557, 12.876, 9.911], [-0.007, 4.4, 9.973], [-0.022, 8.608, 10.012], [-4.53, 10.817, 11.332], [-8.357, 15.107, 11.355], [-0.037, 2.175, 11.471], [-4.32, 6.48, 11.552], [-8.685, 10.804, 11.521], [-0.032, 6.486, 11.559], [-10.614, 14.364, 12.851], [-6.714, 7.34, 12.965], [-6.521, 10.198, 13.247], [2.2, 6.296, 13.271], [-2.207, 6.563, 13.395], [-10.692, 11.594, 13.369], [-3.011, 9.383, 14.893], [-6.432, 12.589, 14.934], [0.07, 6.14, 15.11], [-9.753, 15.976, 15.117], [-8.654, 10.394, 15.129], [-2.096, 4.097, 15.234], [-11.884, 13.532, 15.273], [-5.21, 7.272, 15.411], [-9.129, 13.101, 15.885], [0.575, 3.436, 16.021], [2.759, 5.649, 15.988], [-5.702, 10.0, 15.988], [-0.468, 8.834, 16.069], [-3.715, 12.07, 15.991], [-7.108, 15.144, 16.012], [-2.558, 6.787, 16.154], [-8.591, 16.913, 17.781], [1.128, 7.228, 17.8], [-2.134, 10.438, 17.718], [-5.355, 13.656, 17.71], [-10.711, 14.769, 17.643], [-0.985, 5.09, 17.85], [-4.22, 8.367, 17.861], [-7.466, 11.546, 17.632], [-8.044, 14.18, 18.626], [1.701, 4.516, 18.596], [-1.547, 7.786, 18.74], [-4.8, 11.042, 18.663], [-10.186, 12.045, 18.495], [-0.479, 2.359, 18.553], [-3.712, 5.609, 18.603], [-6.944, 8.864, 18.564], [-9.616, 15.865, 20.385], [0.072, 6.13, 20.491], [-3.209, 9.395, 20.513], [-6.398, 12.619, 20.48], [-11.757, 13.724, 20.297], [-2.096, 4.006, 20.422], [-5.368, 7.205, 20.381], [-8.545, 10.479, 20.3], [-9.095, 13.121, 21.266], [0.606, 3.417, 21.2], [-2.661, 6.648, 21.285], [-5.951, 9.893, 21.297], [-6.875, 15.382, 21.164], [2.827, 5.624, 21.14], [-0.479, 8.872, 21.315], [-3.686, 12.118, 21.341]]}}], "notes_on_the_results": {"notes": ["in cells 1 and 2 the two interfaces together are rich in the semiconductor's anions, as the search could choose among a face's endings and add atoms; a real contact with fewer to draw on could have another barrier", "the search could add or remove atoms at the chemical potentials given, as if from a reservoir, and the interface energy includes what that gained; had the two crystals been their only source, with pure elements left over, the same cells would give 0.84 J/m², or less if those elements reacted in turn", "the calculated gap is 0.2 to 0.4 eV narrower than the measured one"]}, "run_times": ["structure search with the learned potential PET-MAD, 2 runs (166 to 178 atoms): 815 to 1,344 s each on 16 vCPUs (AMD EPYC).", "r²SCAN relaxation in our DFT code, 2 runs (166 to 178 atoms): 161 to 210 s each on 60 vCPUs (Intel Xeon).", "r²SCAN single point in our DFT code (178 atoms): 1,268 s on 60 vCPUs (Intel Xeon).", "r²SCAN single point in our DFT code (166 atoms): 143 s on 60 vCPUs (Intel Xeon)."]}